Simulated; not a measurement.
{"formula": "LaO(O2)", "space_group": "Cmcm", "property": "dielectric response", "method": {"name": "r²SCAN finite displacements for the vibrations and the Born charges, by forces and Berry phases, and PBEsol perturbation theory for the electronic permittivity, at 0 K, in its magnetic order and averaged over that order's domains", "program": "dft", "known_error": "In our tests on magnetic insulators, nearly all with a U, PBEsol's electronic permittivity on its own structures was typically 17% above the measured one (17 crystals, whose mean errors ran from 5 to 40%), and in CrN, where it stood in as it does here, both permittivities were about 35% above those of one measured film."}, "notes": ["The indices and the reflectance, at normal incidence, hold well below the gap and above the vibrations, and the polarisability is by Clausius and Mossotti's relation. A single permittivity is a mean over directions, and the single index and the reflectance follow from the mean electronic permittivity. The principal indices are listed lowest first, and the birefringence is their spread.", "Tensors have x along a and y in the plane of a and b, and a Born tensor is that of the atom at its site's listed position, with a row for each direction of the field. An element's sites are numbered in the structure's order.", "The listed frequencies are harmonic, at Γ and transverse, with each degenerate set given once. Stability away from Γ wasn't calculated.", "The remaining notes are on the crystal's structure and ground state.", "Where the moments lie on non-metals, the gap in r²SCAN can be far narrower than a hybrid functional's.", "r²SCAN can choose the wrong magnetic order, or give one to a crystal that really has none."], "caution": "Some of these results are doubtful; see the notes after them.", "values": {"static_permittivity": 22.3, "electronic_permittivity": 8.53, "ionic_permittivity": 13.8, "refractive_index": 2.92, "principal_refractive_indices": [2.471, 2.527, 3.621], "birefringence": 1.151, "reflectance_below_the_gap": 0.24, "electronic_polarisability_Å3_per_formula_unit": 9.2, "static_permittivity_tensor": [[19.4, 0, 0], [0, 18.1, 0], [0, 0, 29.3]], "electronic_permittivity_tensor": [[6.39, 0, 0], [0, 6.1, 0], [0, 0, 13.1]], "born_charges_e": [{"site": "La", "mean": 4.59, "tensor": [[4.83, 0, 0], [0, 4.01, 0], [0, 0, 4.92]]}, {"site": "O1", "mean": -2.9, "tensor": [[-3.36, 0, 0], [0, -2.65, 0], [0, 0, -2.69]]}, {"site": "O2", "mean": -0.84, "tensor": [[-0.74, 0.36, 0], [2.58, -0.68, 0], [0, 0, -1.11]]}], "infrared_active_frequencies_cm-1": [121, 144, 160, 259, 305, 338, 417, 975], "permittivity_that_each_adds": [1.85, 2.7, 3.0, 2.41, 0.97, 1.52, 1.1, 0.2], "other_optical_frequencies_cm-1": [64, 119, 138, 191, 276, 317, 318, 323, 327, 327, 400, 453, 1228], "highest_polar_longitudinal_frequency_cm-1": 1029}, "structure": {"cell": {"a": 4.089, "b": 12.915, "c": 4.079}, "sites": [["La", "4c", 0, 0.1538, 0.25], ["O", "4c", 0, 0.741, 0.25], ["O", "8g", 0.1614, 0.4429, 0.25]], "relaxed_in": "r²SCAN", "starting_structure": "a calculated one from the Alexandria database"}, "ground_state": {"method": "r²SCAN", "program": "dft", "energy_above_hull_meV_per_atom": 59, "magnetic_order": "antiferromagnetic", "kind_of_order_is_decided_in_this_method": false}, "notes_on_the_results": {"notes": ["Perturbation theory here doesn't take r²SCAN with spin, so the electronic permittivity is PBEsol's, on the same structure. HSE06 gave no electronic permittivity. The electrons, or their response, did not reach self-consistency. So PBEsol stood in for HSE06. In our tests PBEsol+U's value was 8 to 34% above HSE06's in seven magnets, and 81% in one with a narrow gap, so it doesn't compare well with another crystal's in HSE06.", "Of the 13.8 that the ions add to the mean permittivity, 3.00 comes from the vibration at 160 cm⁻¹ (kinetic energy 82% O and 18% La), 2.70 from that at 144 cm⁻¹ (79% O and 21% La) and 2.41 from that at 259 cm⁻¹ (92% O). The lowest vibration that adds 0.1 or more is at 121 cm⁻¹ (84% O and 16% La), and adds 1.85. The polar vibrations' mean frequency, weighted by what each adds and taken over inverse squares, is 177 cm⁻¹.", "The lowest optical vibration's kinetic energy is 80% O and 20% La, and the highest one's 100% O.", "With so narrow a gap the electronic permittivity can be far off.", "Whether it has a gap depends on its magnetic state, since it is a metal in at least one other that was tried.", "The structure's symmetry forbids piezoelectricity.", "For comparison, the crystal was relaxed again and calculated wholly in PBEsol. Its volume there is 2.6% smaller. Its gap on the k-mesh is then 0.47 eV. That gives a mean electronic permittivity of 8.81 and a static one of 21.5, with the lowest vibration at 65 cm⁻¹. That relaxation, and any run in PBEsol with phonons or Berry phases, count in this record's times, but not in its values.", "The remaining notes are on the crystal's structure and ground state.", "The crystal's relaxation began in space group P2_1/m with 8 atoms in the primitive cell, and ended within 0.03 Å of the higher symmetry of space group Cmcm.", "The magnetic order is undecided, since the lowest states are too close to rank with confidence.", "The gap depends on the order: in r²SCAN and on the same k-points, another state, with a net moment of 1.0 μB per formula unit, has a gap that is 0.27 eV narrower."]}, "run_times": {"this_property": ["r²SCAN finite-difference Γ-point phonons with their ground state (16 atoms, 120 k-points, spin-polarised): 9 s on one H100 GPU.", "r²SCAN single point with Berry-phase polarisation, 9 runs (16 atoms, 270 k-points, spin-polarised): 29 s to 2.0 min each on 4 vCPUs, summing to 12 min.", "r²SCAN single point with Berry-phase polarisation, 5 runs (16 atoms, 270 k-points, spin-polarised): 23 to 40 s each on 16 vCPUs, summing to 2.7 min.", "r²SCAN single point with Berry-phase polarisation, 3 runs (16 atoms, 270 k-points, spin-polarised): 4 s each on one H100 GPU, summing to 12 s.", "HSE06 single point (16 atoms, 36 k-points, spin-polarised): 21 s on 16 vCPUs (AMD EPYC).", "HSE06 DFPT permittivity and Born charges with their ground state, stopped by an error, 2 runs (16 atoms, 36 k-points, spin-polarised): 8.4 to 9.6 min each on 32 vCPUs (AMD EPYC).", "PBEsol single point (16 atoms, 50 k-points, spin-polarised): 12 s on 4 vCPUs (AMD EPYC).", "PBEsol single point, 2 runs (16 atoms, spin-polarised): 9 s (192 k-points) and 10 s (256 k-points) on 16 vCPUs (AMD EPYC).", "PBEsol single point (16 atoms, 180 k-points, spin-polarised): 20 s on 4 vCPUs (Intel Xeon 6975P-C).", "PBEsol single point with band energies (16 atoms, 180 k-points, bands at 193 k-points, spin-polarised): 3 s on one H100 GPU.", "PBEsol single point with band energies (16 atoms, 180 k-points, bands at 47 k-points, spin-polarised): 24 s on 4 vCPUs (Intel Xeon 6975P-C).", "PBEsol DFPT permittivity and Born charges with their ground state (16 atoms, 180 k-points, further k-points of its own for the field's response, spin-polarised): 51 s on 16 vCPUs (AMD EPYC).", "PBEsol relaxation (16 atoms, 96 k-points, spin-polarised, 8 steps): 14 s on 16 vCPUs (AMD EPYC).", "PBEsol single point with band energies, 3 runs (16 atoms, 192 k-points, spin-polarised): from 9 s (bands at 38 k-points) to 31 s (bands at 192 k-points) on 16 vCPUs (AMD EPYC), summing to 49 s.", "PBEsol DFPT Γ-point phonons, permittivity and Born charges with their ground state (16 atoms, 192 k-points, further k-points of its own for the field's response, spin-polarised): 97 s on 16 vCPUs (AMD EPYC).", "Together these used 12 vCPU-hours and 24 s of an H100."]}}